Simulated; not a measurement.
{"formula": "ScV(PO4)2", "space_group": "C2/m", "property": "refractive index and optical absorption", "method": {"name": "r²SCAN+U by independent particles, moved to HSE06's gap, without excitons, local fields, phonons or spin–orbit coupling", "program": "dft", "known_error": "We have no test on magnets, and in our tests on 54 other crystals with direct gaps over 1.2 eV, it missed the refractive index measured below the gap by 3% on average."}, "notes": ["In a magnet one shift for all transitions is crude, and those within an ion's own shell, which colour many such crystals, are missing.", "The onsets share the error of HSE06's gap. In our tests on seven magnetic oxides of Ti or V, HSE06's gap was 0.9 to 2.2 eV wider than the measured one.", "The remaining notes are on the crystal's structure and ground state.", "In our tests on oxides, the gap in r²SCAN with a U missed measured ones by 0.5 eV on average, and was about as often too wide as too narrow.", "r²SCAN+U can choose the wrong magnetic order, or give one to a crystal that really has none."], "caution": "Some of these results are doubtful; see the notes after them.", "values": {"refractive_index_at_long_wavelengths": 1.78, "electronic_permittivity": 3.17, "refractive_index_at_589_nm": 1.8, "refractive_index_at_589_nm_by_polarisation": {"along b": 1.74, "at 7° from c": 1.8, "nearly perpendicular to the bc plane": 1.88}, "birefringence_at_long_wavelengths": 0.127, "birefringence_at_589_nm": 0.142, "abbe_number": 44, "onset_of_direct_absorption_at_1_per_μm_eV": 4.89, "onset_above_band_gap_eV": 1.46, "onset_of_direct_absorption_at_10_per_μm_eV": 5.28, "direct_absorption_at_589_nm_per_μm": 0, "efficiency_of_an_ideal_solar_cell_0.5_μm_thick_by_direct_absorption_percent": 0.2}, "structure": {"cell": {"a": 7.895, "b": 5.27, "c": 6.491, "beta": 90.73}, "sites": [["Sc", "2a", 0, 0, 0], ["V", "2c", 0, 0, 0.5], ["P", "4i", 0.3519, 0, 0.7425], ["O", "4i", 0.2413, 0, 0.5491], ["O", "4i", 0.2523, 0, 0.9401], ["O", "8j", 0.0338, 0.2577, 0.2588]], "relaxed_in": "r²SCAN+U (U = 1 eV on V)", "starting_structure": "a calculated one from the Alexandria database"}, "ground_state": {"method": "r²SCAN+U", "program": "dft", "energy_above_hull_meV_per_atom": 31, "magnetic_order": "antiferromagnetic"}, "notes_on_the_results": {"notes": ["Every transition is moved up by 1.73 eV, which makes the least direct gap 3.47 eV, as in HSE06. The band gap in HSE06 is 3.44 eV, and without phonons nothing is absorbed between the two.", "The transition across r²SCAN+U's least direct gap is forbidden or nearly so: its Kane energy 2|p|²/m is under 0.01 eV. No transition at that point up to 3.0 eV higher has a mean Kane energy of 1 eV.", "Direct absorption that is under 1 per μm, but can still matter in a thick piece, begins at the least direct gap of 3.47 eV.", "Some polarisation reaches 1 per μm at 3.51 eV, but from 3.61 to 4.83 eV none does, and only at 5.02 eV do they all. The first polarisation lies at 19° from a and the last at 7° from b, 78° apart. In between, the strongest absorption falls back to 0.00 per μm, at 3.82 eV.", "Up to 10 eV, the mean ε₂, smoothed, has peaks of 1.4 at 5.6 eV, 3.0 at 7.7 eV and 2.4 at 9.0 eV.", "A weaker band lies below the main absorption, and the onset at 1 per μm may be either's."]}, "run_times": {"this_property": ["HSE06 single point with band energies (24 atoms, 32 k-points, bands at 2 k-points, spin-polarised): 2.1 min on 16 vCPUs (AMD EPYC).", "r²SCAN+U single point with independent-particle optics, 2 runs (24 atoms, 144 k-points, spin-polarised): 58 s (1 k-point for the optics, 53 empty bands) and 25 min (83 empty bands) on 16 vCPUs (AMD EPYC).", "Together these used 7.5 vCPU-hours."]}}